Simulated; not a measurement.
{"formula": "Ac2NI2Cl", "space_group": "Ibam", "property": "Bader charges", "method": {"name": "r²SCAN+rVV10, with Bader's analysis of the density", "program": "our DFT code", "known_error": "In our tests on over 100 crystals, our DFT code's and VASP's mean charges of an element differed by 0.01 e in the median, and by about 0.3 e at most, in perchlorates, where our DFT code's match a calculation with all the electrons."}, "notes": ["A Bader charge is not an oxidation state: in a salt it's usually smaller, and in an alloy it also counts how the atoms share the space.", "Our own script averages the atoms' charges, and gives any maximum of the density on a bond between two like atoms of a non-metal or metalloid to those atoms.", "The values leave out spin–orbit coupling.", "The remaining notes are on the crystal's structure and ground state.", "The gap of a halide in r²SCAN+rVV10 is typically 25 to 35% too narrow, by our tests.", "With spin–orbit coupling a gap in r²SCAN+rVV10 is usually too narrow, so it needn't be nearer the real one than the gap without."], "values": {"mean_charges_e": {"Ac": 2.07, "N": -1.84, "I": -0.74, "Cl": -0.81}, "mean_basin_volumes_Å3": {"Ac": 25.2, "N": 17.0, "I": 44.8, "Cl": 25.3}}, "structure": {"cell": {"a": 6.93, "b": 16.162, "c": 6.505}, "sites": [["Ac", "8j", 0.183, 0.0842, 0], ["N", "4a", 0, 0, 0.25], ["I", "8j", 0.2549, 0.8163, 0], ["Cl", "4b", 0.5, 0, 0.25]], "relaxed_in": "r²SCAN+rVV10", "starting_structure": "a calculated one from the Alexandria database"}, "ground_state": {"method": "r²SCAN+rVV10", "program": "our DFT code", "energy_above_hull_meV_per_atom": 0, "magnetic_order": "none"}, "run_times": {"this_property": ["Our DFT code, r²SCAN+rVV10 single point with Bader charges (12 atoms, 120 k-points): 42 s on 4 vCPUs (AMD EPYC)."]}}